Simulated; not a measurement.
{"formula": "SrNi3P3", "space_group": "Pm-3n", "property": "optical response and colour of a metal", "method": {"name": "r²SCAN", "program": "dft", "known_error": "In our tests on 21 metals, its reflectance near 633 nm missed the measured one by 4 percentage points in the median, but by 19 to 28 in copper, TiN and AuAl₂, and in an earlier test by 38 in VN."}, "notes": ["The spectrum is that of independent particles, without local fields or spin–orbit coupling. The free electrons' damping isn't calculated, but taken as 0.1 eV. The transitions between bands are smeared by 0.1 eV, and their lifetimes, which would smooth peaks and dips, are left out.", "A reflectance is a flat surface's at normal incidence, and the colour is that of its mirror reflection in daylight. They and ε are means over polarisations. The film is free-standing and has that mean ε, and the sunlight is AM1.5G. The sphere is far smaller than the wavelength, and a value for a range is a mean over photon energy.", "The lowest plasmon is taken as the first energy at which ε₁ rises through zero with an ε₂ under 2, or under 5 if that zero is sharp. The strongest peak of energy loss can lie far higher."], "values": {"unscreened_plasma_energy_of_free_electrons_eV": 4.28, "lowest_plasmon_eV": 3.34, "interband_onset_eV": null, "width_of_clear_window_above_plasmon_eV": 0.0, "reflectance_percent": {"450 nm": 56, "550 nm": 69, "633 nm": 76, "650 nm": 77}, "permittivity_at_633_nm": {"ε1": -15, "ε2": 11}, "interband_ε2": {"0.5 eV": 61, "0.75 eV": 48, "1 eV": 42, "1.25 eV": 31, "1.5 eV": 35, "2 eV": 10, "3 eV": 4.3, "5 eV": 6.6}, "plasmonic_quality_−ε1/ε2_at_633_nm": 1.4, "colour_CIELAB": {"L*": 86, "a*": 1, "b*": 11, "C*": 11}, "sunlight_absorbed_by_an_opaque_piece_percent": 32, "daylight_through_a_10_nm_film_percent": 39, "absorption_of_a_small_sphere_in_water_um2_per_um3": {"400 to 700 nm": 35, "700 to 1350 nm": 3.8}, "mean_interband_ε2_from_800_to_2500_nm": 41}, "structure": {"cell": {"a": 6.171}, "sites": [["Sr", "2a", 0, 0, 0], ["Ni", "6c", 0.25, 0, 0.5], ["P", "6d", 0.25, 0.5, 0]], "relaxed_in": "r²SCAN", "starting_structure": "a calculated one from the Alexandria database"}, "ground_state": {"method": "r²SCAN", "program": "dft", "energy_above_hull_meV_per_atom": 97, "magnetic_order": "none"}, "notes_on_the_results": {"notes": ["With the transitions between bands, the lowest plasmon lies at 3.34 eV, where the mean ε₁ rises through zero and ε₂, with the free electrons' part, is 3.1. With such a loss a zero counts only if its width is under a fifth of its energy, and this one's width is 0.58 eV.", "Up to 8 eV, the mean ε₂ of the transitions between bands has a local peak of 7.3 at 5.3 eV. It is already over 1 at 0.3 eV, the lowest energy that is looked at, so no onset is given. It is over 1 at the plasmon, so no clear window, in which it would stay under 1, opens there.", "Between 0.5 and 5 eV, a small sphere of it in water absorbs with its most prominent peak at 3.14 eV, where its cross-section for each volume is 83 μm² per μm³ and ε is −2.2 + 3.6i. The sphere's plasmon needs ε₁ near −3.5 and a small ε₂."]}, "run_times": {"this_property": ["r²SCAN single point with independent-particle optics (14 atoms, 256 k-points, 193 bands, k·p interpolation between the k-points): 3.5 min on 4 vCPUs (Intel Xeon)."]}}